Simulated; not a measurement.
{"material": "amorphous Sn₆₅In₂₁Ga₉Zn₅ oxide", "family": "amorphous oxide semiconductors", "design": {"base": "Sn", "second": "Zn", "second_percent": 5, "third": "Ga", "third_percent": 9, "fourth": "In", "fourth_percent": 21}, "nominal_atomic_percent": {"Ga": 3.21, "In": 7.5, "O": 64.29, "Sn": 23.21, "Zn": 1.79}, "method": "One cell of this glass, which learned potentials quenched from the melt and DFT then relaxed. One cell's values scatter about the glass's. Springs kept the hot anions from pairing. So fast a quench leaves more disorder than a real glass has, and the composition may really crystallise or unmix. VASP then calculated the cells in r²SCAN+rVV10 at one k-point, without spin. A cell counts as relaxed if no force is over 0.15 eV/Å. A learned potential proposes how the ions follow a strain or a field, and directions in which it slides are pinned. That can leave one cell's modulus a fifth too high. The moduli are Voigt's averages, an upper bound. Neighbours are counted within 1.32 times the cation's usual distance to its three nearest anions, and their means are over the cations. The mean bond length averages each kind of bond's median. The formation energy is from the elements' crystals and molecules, whose runs had their own cutoff and k-meshes, with no correction. The electrons' responses are plain r²SCAN's. ε∞ is from our DFT code, by perturbation theory on a 3×3×3 mesh, with the cells as VASP had relaxed them. The ions' part of κ is VASP's, with Born charges from a finite field at one k-point. The spectrum is VASP's, of independent electrons on a 3×3×3 mesh, with the empty bands raised by HSE06's shift. Tauc's line is fitted where α is 30,000 to 200,000 per cm, and no gap is given where it ends well below the cells' lowest transitions. The index is at 633 nm, from our DFT code's ε∞, with that spectrum's dispersion.", "check_against_measurements": {"summary": "Against measurements on dense films and bulk glasses of oxides and oxynitrides, this method's mean error, and its root-mean-square error in a change, were: density 1% low and 5% (45 cases); Young's modulus 18% low and 21% (29 cases); index 1% high and 3% (34 cases); dielectric constant κ 3% low and 37% (76 cases); Tauc gap 13% low and 23% (31 cases, and 1 with no value). Over amorphous materials of all sorts, they were 1% high and 2% for 50 bond lengths, and 1% high and 13% for 53 coordination numbers. No formation energy or thermal conductivity was compared. Those cases had ε∞ from VASP's finite field at one k-point, so the index and κ with our DFT code's ε∞ haven't been compared with measurements.", "properties": {"density": {"bar": "met", "least_change_taken_as_resolved": "12%"}, "Young's modulus": {"bar": "missed, with an error in a change of 21% (23% among films), against a bar of 11% and 64% for predicting no change", "least_change_taken_as_resolved": "26%"}, "refractive index": {"bar": "missed, with an error in a change of 4.1% among films, against a bar of 3.5% and 19% for predicting no change", "least_change_taken_as_resolved": "7%"}, "dielectric constant κ": {"bar": "missed, with an error in a change of 37% (45% among films), against a bar of 15% and 90% for predicting no change", "least_change_taken_as_resolved": "57%"}, "mean bond length": {"bar": "missed, with an error in a change of 2.7% among films, against a bar of 2% and 22% for predicting no change", "least_change_taken_as_resolved": "4%"}, "mean coordination number": {"bar": "missed, with an error in a change of 13% (15% among films), against a bar of 10% and 69% for predicting no change", "least_change_taken_as_resolved": "17%"}}}, "atoms_in_the_cell": {"Ga": 3, "In": 7, "O": 63, "Sn": 23, "Zn": 2}, "density_g_per_cm3": 6.605, "youngs_modulus_gpa": 125.982, "mean_coordination": 5.8, "mean_bond_length_angstrom": 2.076, "formation_energy_ev_per_atom": -1.758, "static_dielectric_constant": 16.025, "refractive_index": 2.157, "bulk_modulus_gpa": 116.674, "shear_modulus_gpa": 47.719, "electronic_dielectric_constant": 4.388, "hse06_gap_between_levels_at_gamma_ev": 2.123, "failures": [], "structure_from_the_learned_potential": {"cubic_cell_side_angstrom": 10.726, "positions_angstrom": {"Ga": [[6.147, 3.957, 5.706], [8.897, 6.636, 8.232], [9.8, 7.702, 2.587]], "In": [[6.034, 7.166, 3.94], [6.808, 9.163, 8.269], [3.438, 1.912, 4.612], [5.317, 1.518, 7.168], [9.096, 4.368, 1.703], [0.802, 5.956, 10.031], [0.895, 9.638, 0.734]], "O": [[4.673, 0.339, 5.484], [9.379, 5.931, 3.081], [4.324, 7.462, 0.44], [0.32, 0.565, 1.784], [2.442, 5.516, 0.533], [1.388, 3.83, 6.114], [10.469, 2.852, 2.634], [10.67, 4.399, 0.411], [7.409, 2.668, 9.419], [9.398, 1.986, 0.367], [1.295, 4.845, 8.35], [4.872, 8.19, 5.44], [1.98, 8.367, 9.942], [2.726, 6.143, 5.667], [2.322, 3.468, 3.606], [7.17, 4.86, 1.132], [3.259, 3.257, 9.263], [5.182, 10.323, 0.578], [4.453, 4.626, 2.244], [4.287, 4.054, 5.318], [1.564, 6.255, 3.377], [6.721, 7.363, 1.982], [2.604, 2.573, 1.093], [10.391, 9.668, 6.686], [4.03, 7.04, 3.255], [5.308, 4.924, 10.098], [7.885, 7.491, 4.738], [5.466, 2.081, 3.564], [4.808, 0.809, 8.989], [0.465, 7.59, 1.291], [6.772, 8.463, 10.33], [10.338, 8.381, 4.278], [10.198, 6.246, 6.163], [8.011, 2.78, 2.66], [9.804, 2.104, 7.501], [9.609, 3.789, 5.289], [4.675, 8.776, 8.328], [2.24, 8.982, 5.034], [8.905, 9.156, 1.885], [10.319, 7.364, 9.133], [7.268, 6.281, 9.199], [8.485, 0.205, 4.037], [0.799, 1.951, 9.552], [8.266, 8.076, 7.342], [6.692, 4.949, 4.077], [5.419, 3.645, 7.544], [7.636, 0.171, 9.136], [6.787, 2.185, 5.857], [1.984, 10.477, 7.804], [1.688, 7.759, 7.217], [3.224, 2.161, 6.994], [3.369, 0.429, 3.159], [9.132, 4.806, 8.475], [1.326, 1.271, 4.826], [4.068, 5.931, 7.936], [7.36, 5.113, 6.564], [10.371, 10.166, 9.71], [7.378, 0.532, 1.277], [2.713, 9.045, 1.979], [5.245, 2.464, 0.81], [5.895, 9.59, 3.346], [7.168, 10.129, 6.193], [2.709, 0.106, 10.534]], "Sn": [[6.528, 0.588, 4.565], [3.804, 4.0, 0.322], [8.636, 5.585, 4.978], [2.612, 1.344, 8.86], [3.816, 9.37, 3.871], [0.641, 9.001, 8.404], [3.892, 9.163, 10.183], [1.051, 7.26, 5.241], [10.493, 3.979, 7.295], [6.184, 6.532, 0.213], [6.325, 1.217, 10.346], [6.911, 9.311, 1.467], [3.695, 7.563, 6.933], [3.135, 4.252, 7.382], [2.555, 7.112, 1.716], [3.267, 5.182, 3.948], [8.805, 9.126, 5.579], [6.899, 4.411, 8.64], [0.668, 2.487, 0.777], [9.095, 1.025, 2.249], [0.555, 3.015, 4.444], [6.191, 3.557, 2.423], [9.454, 1.229, 9.212]], "Zn": [[3.75, 0.951, 1.405], [1.27, 10.523, 5.928]]}}, "structure_relaxed_by_dft": {"cubic_cell_side_angstrom": 10.707, "positions_angstrom": {"Ga": [[6.139, 3.952, 5.702], [8.888, 6.615, 8.202], [9.781, 7.693, 2.586]], "In": [[6.018, 7.145, 3.937], [6.786, 9.143, 8.246], [3.42, 1.912, 4.623], [5.335, 1.492, 7.159], [9.085, 4.363, 1.69], [0.819, 5.967, 10.009], [0.901, 9.627, 0.747]], "O": [[4.667, 0.315, 5.466], [9.364, 5.917, 3.075], [4.314, 7.446, 0.441], [0.322, 0.576, 1.777], [2.441, 5.505, 0.544], [1.388, 3.796, 6.103], [10.461, 2.871, 2.612], [10.652, 4.405, 0.385], [7.379, 2.664, 9.404], [9.373, 1.982, 0.352], [1.306, 4.845, 8.331], [4.866, 8.169, 5.436], [1.982, 8.335, 9.919], [2.714, 6.114, 5.664], [2.303, 3.464, 3.597], [7.156, 4.854, 1.134], [3.269, 3.246, 9.241], [5.168, 10.3, 0.591], [4.446, 4.611, 2.245], [4.28, 4.044, 5.308], [1.553, 6.251, 3.377], [6.709, 7.351, 1.981], [2.592, 2.564, 1.079], [10.353, 9.671, 6.695], [4.022, 7.017, 3.253], [5.292, 4.922, 10.079], [7.877, 7.496, 4.704], [5.451, 2.072, 3.559], [4.801, 0.793, 8.979], [0.469, 7.577, 1.292], [6.749, 8.455, 10.307], [10.324, 8.379, 4.278], [10.172, 6.241, 6.157], [8.004, 2.764, 2.664], [9.761, 2.085, 7.462], [9.579, 3.79, 5.278], [4.657, 8.759, 8.308], [2.242, 8.96, 5.031], [8.888, 9.15, 1.874], [10.288, 7.359, 9.125], [7.276, 6.27, 9.208], [8.482, 0.192, 4.029], [0.794, 1.969, 9.503], [8.238, 8.054, 7.31], [6.681, 4.941, 4.068], [5.42, 3.619, 7.532], [7.623, 0.165, 9.119], [6.796, 2.184, 5.836], [1.987, 10.446, 7.79], [1.669, 7.733, 7.207], [3.235, 2.142, 6.971], [3.338, 0.443, 3.163], [9.113, 4.776, 8.456], [1.29, 1.258, 4.81], [4.105, 5.915, 7.897], [7.339, 5.137, 6.559], [10.36, 10.153, 9.704], [7.363, 0.538, 1.281], [2.718, 9.04, 1.985], [5.234, 2.461, 0.814], [5.89, 9.584, 3.339], [7.151, 10.127, 6.191], [2.691, 0.106, 10.517]], "Sn": [[6.527, 0.594, 4.547], [3.796, 3.991, 0.324], [8.614, 5.585, 4.969], [2.614, 1.337, 8.838], [3.822, 9.382, 3.889], [0.634, 8.983, 8.394], [3.885, 9.148, 10.163], [1.046, 7.245, 5.231], [10.484, 3.951, 7.291], [6.172, 6.524, 0.216], [6.313, 1.213, 10.334], [6.89, 9.296, 1.463], [3.677, 7.551, 6.918], [3.138, 4.244, 7.366], [2.558, 7.106, 1.723], [3.257, 5.167, 3.937], [8.786, 9.118, 5.569], [6.879, 4.41, 8.634], [0.662, 2.498, 0.756], [9.085, 1.015, 2.239], [0.538, 3.008, 4.43], [6.186, 3.544, 2.42], [9.435, 1.214, 9.18]], "Zn": [[3.742, 0.946, 1.412], [1.262, 10.502, 5.925]]}}, "run_times": ["r²SCAN response to a field in our DFT code, 4 runs (98 to 101 atoms): 26 to 31 s each on one H100."]}